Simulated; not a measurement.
{"formula": "K2CaHgBr6", "space_group": "R3", "property": "effective masses", "method": {"name": "r²SCAN+rVV10 without spin–orbit coupling or phonons, as the bare bands' conductivity masses, averaged over each edge's carriers at 300 K", "program": "The DFT code and BoltzTraP2 26.3.1", "known_error": "In our tests against HSE06 with spin–orbit coupling, r²SCAN's mean masses were 8% off for the electrons of 12 semiconductors and 13% off for the holes of nine, which were mostly too light."}, "notes": ["A carrier's mass is the harmonic mean over directions.", "The distance to the next band is the least at one k-point, among the states within 0.1 eV of the edge.", "Spin–orbit coupling on its heavy atoms can change the masses markedly.", "Coordinates of k are in the reciprocal axes of the conventional cell.", "The remaining notes are on the crystal's structure and ground state.", "The gap of a halide in r²SCAN+rVV10 is typically 25 to 35% too narrow, by our tests."], "structure": {"cell": {"a": 7.791, "c": 18.831}, "sites": [["K", "3a", 0, 0, 0], ["K", "3a", 0, 0, 0.4964], ["Ca", "3a", 0, 0, 0.7247], ["Hg", "3a", 0, 0, 0.2253], ["Br", "9b", 0.0769, 0.3377, 0.3007], ["Br", "9b", 0.081, 0.735, 0.8021]], "relaxed_in": "r²SCAN+rVV10", "starting_structure": "a calculated one from the Alexandria database"}, "values": {"electron_mass_mₑ": 0.64, "electron_masses_by_direction_mₑ": {"in the ab plane": 0.71, "along c": 0.54}, "electron_density_of_states_mass_mₑ": 0.6, "effective_density_of_conduction_states_at_300_K_per_cm3": 1.2e+19, "conduction_bottom_at": "Γ", "distance_to_the_next_conduction_band_eV": 2.79, "hole_mass_mₑ": 1.9, "hole_masses_by_direction_mₑ": {"in the ab plane": 2.6, "along c": 1.3}, "hole_density_of_states_mass_mₑ": 4.8, "effective_density_of_valence_states_at_300_K_per_cm3": 2.6e+20, "valence_top_at": "zone-boundary point k = (0.5, 0, 0.5)", "distance_to_the_next_valence_band_eV": 0.07}, "ground_state": {"method": "r²SCAN+rVV10", "program": "dft", "energy_above_hull_meV_per_atom": 54, "magnetic_order": "none"}, "run_times": {"this_property": ["r²SCAN+rVV10 single point with band energies (10 atoms, 3×3×3 k-mesh, bands at 30 k-points): 23 s on 4 vCPUs (Intel Xeon).", "r²SCAN+rVV10 single point with band energies, 4 runs (10 atoms, 3×3×3 k-mesh): from 24 s (bands at 268 k-points) to 37 s (bands at 320 k-points) on 16 vCPUs (Intel Xeon), summing to 2.1 min.", "BoltzTraP2, band interpolation and Boltzmann transport (10 atoms, 6 bands, 478 irreducible k-points): 7 s on 4 vCPUs (AMD EPYC).", "Together these used 35 vCPU-minutes."]}}